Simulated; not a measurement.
{"formula": "MgCd2ZnO4", "space_group": "Imma", "property": "point defect", "of": {"defect": "Mg vacancy"}, "method": {"name": "r²SCAN supercell at one k-point, searched from several starting structures in PBEsol, corrected for its size, and set against HSE06's band edges", "program": "VASP 6.6.1, with our DFT code for the band edges and the permittivity, and pydefect 0.10.1 for the correction", "known_error": "This sort of defect wasn't checked systematically, but donors' levels deeper than 0.1 eV were 0.4 eV from measured ones on average, and anion vacancies' 0.6 eV, and localised holes were up to 0.8 eV too deep; formation energies were 0.5 eV off for Schottky and Frenkel pairs, nearly all in halides, and a like calculation of neutral oxygen vacancies was 0.8 eV off."}, "notes": ["Charges from +4 to −2 were calculated, in a supercell of 96 atoms whose images lie 11.0 Å apart. There, at one mean-value k-point, away from Γ, VASP relaxed 35 defect structures with PBEsol, and then, with r²SCAN, the best at each charge that the defect held. A relaxation stops, often at its first step in the second functional, once it is predicted to gain under 4 meV more in the first or 8 meV in the second, and that gain is counted. One that runs out of steps may have up to 50 meV left. The size correction (after Kumagai and Oba) uses a static permittivity of 17.7 to 18.5 by axis.", "At a charge of 0 or above, the vacancy's holes can bond the anions around it in many ways. So further starting structures brought those anions together, or moved one towards the empty site. The most promising new structures, if any, were also relaxed in r²SCAN, and count where it finds them clearly lower. A still lower one isn't ruled out.", "Only the nearest neighbours are listed, so longer bonds may be left out.", "The remaining notes are on the crystal's structure and ground state.", "The gap of an oxide of Zn, Cd, In or tetravalent Sn in r²SCAN is often half the real one."], "caution": "Some of these results are doubtful; see the notes after them.", "structure": {"cell": {"a": 6.327, "b": 6.345, "c": 8.975}, "sites": [["Mg", "4c", 0.25, 0.25, 0.25], ["Cd", "4a", 0, 0, 0], ["Cd", "4d", 0.25, 0.25, 0.75], ["Zn", "4b", 0, 0, 0.5], ["O", "8h", 0, 0.0206, 0.2577], ["O", "8i", 0.2314, 0.25, 0.4894]], "relaxed_in": "r²SCAN", "starting_structure": "a calculated one from the Alexandria database"}, "values": {"host_band_gap_eV": 1.92, "stable_charges": null, "transition_levels": [{"charges": "0/-1", "above_valence_band_eV": null, "below_conduction_band_eV": null}, {"charges": "-1/-2", "above_valence_band_eV": 0.35, "below_conduction_band_eV": 1.58}], "formation_energy_with_fermi_level_at_valence_band_top_eV": {"+2": 3.39, "0": null, "-1": 4.41, "-2": 4.76}, "formation_energy_with_fermi_level_in_mid_gap_eV": 2.83, "growth_for_these_energies": {"favours_the_defect": "most", "chemical_potentials_from_elements_at_0_K_eV": {"Mg": -4.85}, "in_equilibrium_with": ["the phases into which the crystal would decompose, in its place", "O₂ gas at 1000 K and 1 bar", "solid MgO from the Materials Project"]}, "opposite_growth": {"chemical_potentials_from_elements_at_0_K_eV": {"Mg": -3.43}, "in_equilibrium_with": ["the phases into which the crystal would decompose, in its place", "elemental Cd", "solid CdO from the Materials Project", "solid MgO from the Materials Project"], "adds_to_formation_energy_eV": 1.41}, "unpaired_electrons": {"-1": 1, "-2": 0}}, "ground_state": {"method": "r²SCAN", "program": "our DFT code", "energy_above_hull_meV_per_atom": 77, "magnetic_order": "none"}, "notes_on_the_results": {"notes": ["Aligned by the mean electrostatic potential, HSE06's valence-band top lies 0.81 eV below r²SCAN's, and its conduction-band bottom 0.15 eV above r²SCAN's, whose gap is 0.96 eV with the supercell's settings. Unless it is said below, a deep level stays put while those edges move, so its depth changes by that edge's shift.", "The level (0/−1) isn't given: a further hole may well be held like the one before it, but this method can't show how deeply. At the level (−1/−2) the hole is localised on a single O (one with 3 Cd, 1 Mg and 1 Zn neighbours). Its energy is taken from the orbital that it empties, in the distorted cell with that orbital filled, since r²SCAN would spread it out, and moves with the valence-band top from r²SCAN to HSE06. In our tests holes that spread this far over their neighbours came out 0.2 to 0.3 eV too deep in a cell of the usual size. So this acceptor may really be shallow.", "At a charge of −2, its 6 nearest O (at first 2.15 Å away) move about 0.2 Å outwards. At a charge of +2, one O atom nearby moves 1.8 Å, into the empty site, and then has 2 O at 1.49 Å. At a charge of −1 the defect has the localised hole. 39% of its orbital is on one O, with 15% on one Cd and 7% on another O nearby. The first O's bond to Mg, of 2.10 Å, lengthens by 0.04 Å, its bond to Zn, of 2.10 Å, lengthens by 0.07 Å, and its 3 bonds to Cd, of 2.20 to 2.30 Å, change by between −0.03 and +0.06 Å.", "At a charge of 0 it or the atoms near it can rearrange, but the best such structure that was found misses being stable by 0.37 eV where it comes nearest: its 6 nearest O (at first 2.15 Å away) move by up to 0.3 Å outwards and 0.4 Å inwards, and two O have formed a bond of 1.55 Å.", "These energies put the crystal 77 meV per atom above its competing phases of other formulas, so it is taken as level with them, which narrows the chemical potentials' range or fixes them.", "The following capture's numbers are only for information, and aren't settled, since the carrier is loosely trapped, and in GaN such a one's emission came out 0.8 eV too low. At a charge of −1 the defect can capture an electron from the conduction-band bottom, which frees 1.58 eV. The atoms then move, by 1.4 amu^½ Å in mass-weighted distance, and give 0.52 eV to phonons, so the emission peaks at 1.06 eV. Of that relaxation, 0.24 eV is the correction for the cell's size, mostly for the ions' polarisation beyond it. The motion and its forces are only those within the cell. By the forces that set off that motion, the phonons' mean energy is 55 meV, and so the Huang–Rhys factor is 9.4. That makes the band 0.40 eV wide at half its height in the cold, and 0.45 eV at 300 K. The two states' parabolas cross 0.54 eV up, which is the classical barrier to capture without light. Any error in HSE06's gap passes into these energies.", "These further numbers aren't settled. By r²SCAN's own states, at +4, +2, +1, 0 and −2, without the trapped one, (+2/−2) lies 0.34 eV above the valence-band top.", "Whether a charge more positive than 0 is stable isn't known, since that turns on an energy that this method can't give.", "These numbers aren't settled, and are only for information. The charges that came out stable are +2, −1 and −2. With the Fermi level at the valence-band top, the formation energy came out at 4.32 eV at a charge of +4 and 4.37 eV or less at 0. A bound isn't a run's energy, but that of the next charge with a weakly bound carrier added. Counted from the valence-band top, the runs put the level (+2/−1) at 0.34 eV.", "O₂ is taken as no richer than at 1000 K and 1 bar, and all else is at 0 K. No growth is in equilibrium with so unstable a crystal. Its own atoms' chemical potentials are on average 0.08 eV higher than those that are used, and one element's may be many times that, which would shift the formation energies, but not the levels."]}, "run_times": {"this_property": ["Our DFT code, r²SCAN single point (16 atoms, 4×4×4 k-mesh): 14 s on 4 vCPUs (Intel Xeon Platinum 8488C).", "Our DFT code, HSE06 single point with band energies, 2 runs (16 atoms, 75 k-points): 45 s (bands at 3 k-points) and 59 s (bands at 1 k-point) on 16 vCPUs (AMD EPYC).", "Our DFT code, r²SCAN single point with band energies (16 atoms, 5×5×5 k-mesh, bands at 4 k-points): 6 s on 16 vCPUs (AMD EPYC).", "Our DFT code, r²SCAN DFPT Γ-point phonons, permittivity and Born charges with their ground state (16 atoms, 5×5×5 k-mesh, 7×7×7 k-mesh for the density and further k-points of its own for the field's response): 96 s on 16 vCPUs (AMD EPYC).", "pydefect, finite-size charge corrections, 36 runs: 1 to 4 s each on 4 vCPUs, summing to 60 s.", "Its runs, timed or not, include those on the perfect crystal, and any on an element, but not those behind its hull of competing phases."]}}